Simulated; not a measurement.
{"fragment": "SiF2N(CH3)2", "formula": "SiC2H6NF2", "face": "TaSi₂(10-12)", "about": "Part of a network of reactions for the thermal atomic layer deposition of TaSi2 on itself. The slab was cut from the crystal at rev-vdW-DF2's lattice (a = 4.800, c = 6.586 Å), and is 7.6 Å thick, with its lowest 52% of atoms held and Si outermost. In rev-vdW-DF2 it had the lowest surface energy of 24 endings of 6 low-index faces that aren't polar, each in its smallest cell, at chemical potentials midway between those of the film's equilibria with its two neighbouring solids. In rev-vdW-DF2's tests of this slab with Cl, CO and an adatom, a finer k-mesh than the energies' moved an energy of adsorption by up to 0.009 eV (0.6%), a wider cell (where the site was the same) by 0.01 eV (0.7%), and more held layers by 0.06 eV (3.8%), where the percentages are of those energies' mean size.", "method": "Plane-wave PAW DFT. rev-vdW-DF2 made the structures and vibrations, from starts that learned potentials proposed, and r²SCAN+rVV10, optB88-vdW and RPBE are single points on those structures. optB88-vdW is close kin to rev-vdW-DF2, so their agreement shows little, and RPBE has no dispersion, so it binds large fragments too weakly. A star marks what is adsorbed. Each fragment is alone in its cell on a clean face, where a film that grows is crowded and rough. Energies are electronic, with no zero-point energy unless they say so. The slab is Ta27Si60, with its lowest 45 atoms held, in a cell of 1.53 nm² by 25 Å, with a dipole correction. Its k-mesh is 2×2 shifted for structures and 3×3 shifted for energies, which are extrapolated from a Gaussian smearing of 0.2 eV. Each energy had a search for lower electronic states. rev-vdW-DF2's also tested for a magnet, and the other methods have spin only where it found one. Free molecules and solids were relaxed in rev-vdW-DF2 too, in cells and meshes of their own, and each method has one cutoff for them and the slab. Atoms count as bonded within 1.22 times the sum of their covalent radii plus 0.1 Å, and hollows of different stacking aren't told apart. Wavenumbers are with the slab held still, so by the reduced mass the stretch of a bond to one of its atoms is too low, by up to about half where that atom is much the lighter.", "search": "The learned potential PET-MAD relaxed 112 starts, which were made by docking it at random sites. It then tried 96 changes to the lowest. Another learned potential relaxed 144 more starts. DFT relaxed 5 of the proposed structures.", "known_errors": ["Against 9 binding energies of H, O and small molecules on Ru, Rh and Ir, derived from measurements, the mean absolute error was 0.33 eV (29% of the mean size) in rev-vdW-DF2, 0.49 (43%) in r²SCAN+rVV10, 0.33 (29%) in optB88-vdW and 0.29 (25%) in RPBE. In rev-vdW-DF2, all of them were too strong. RPBE's error is mostly that of NH₃ and two alkanes, which it binds too weakly or not at all. In rev-vdW-DF2, 7 differences between them of over 0.2 eV (0.61 on average) were 25% off, and 100% had the right sign. So rev-vdW-DF2 missed our pass mark (0.2 eV and 25%, with differences under 50% off and 85% right in sign). Trends between faces are barely tested. No measured case had a halogen, a precursor or a large ligand, or was on Mo or a compound.", "A random 75 early fragments were searched again, about three times as hard and from another seed. In rev-vdW-DF2 that found a state over 0.1 eV lower (3% of a mean formation energy) in 6 of them, by at most 0.8 eV. The larger ones among them had had about 50 to 65 starts on PET-MAD, where later ones have 112."], "first_starts_that_became_something_else_on_PET-MAD": {"SiFN(CH3)2* + F*": 4}, "formation_energy_eV": {"reaction": "2 CH4(g) + NH3(g) + SiH4(g) + 2 HF(g) → SiF2N(CH3)2* + 5.5 H2(g)", "rev-vdW-DF2": -2.73, "r²SCAN+rVV10": -2.82, "optB88-vdW": -2.86, "RPBE": -0.92, "range": "1.94 eV, 83% of their mean size (0.13 eV without RPBE)", "signs": "agree"}, "in_rev-vdW-DF2": {"bonded": "N to 1 Si; Si to 1 Si and 1 Ta", "bonds_to_the_slab_Å": {"N5–Si(s)": [1.93], "Si10–Ta(s)": [2.59], "Si10–Si(s)": [2.65]}, "own_bonds_Å": {"C1–N5": 1.49, "N5–C6": 1.49, "N5–Si10": 1.92, "Si10–F11": 1.62, "Si10–F12": 1.62}, "bader_charge_e": -0.55, "bader_charges_e": {"C1": 0.28, "N5": -1.51, "C6": 0.29, "Si10": 1.93, "F11": -0.86, "F12": -0.87}, "work_function_eV": {"clean": 4.94, "with_it": 4.63}, "d_band_centre_of_the_bonded_atoms_when_clean_eV": 0.62, "largest_move_of_a_slab_atom_Å": 0.18, "poses_and_their_eV_above_it_on_the_structures_mesh": [["N to 1 Si; Si to 1 Si and 1 Ta", 0.0], ["N to 1 Si; Si to 1 Si and 1 Ta", 0.08], ["N to 1 Si; Si to 1 Si and 1 Ta", 0.26], ["N to 1 Si; Si to 1 Si and 1 Ta", 0.4]], "structure_Å": "C1 0.00 0.00 2.44; H2 -0.13 0.21 3.51; H3 0.34 -1.04 2.30; H4 -0.97 0.13 1.93; N5 1.01 0.94 1.88; C6 2.32 0.74 2.57; H7 3.06 1.44 2.17; H8 2.19 0.92 3.64; H9 2.67 -0.29 2.40; Si10 0.33 2.72 1.70; F11 -0.66 2.81 2.98; F12 1.64 3.50 2.24; Si(s) 1.03 0.86 -0.05; Ta(s) -0.52 2.87 -0.74"}, "run_times": ["a search for a fragment's poses with the learned potential PET-MAD (99 atoms): 1,061 s on 16 vCPUs (Intel Xeon).", "relaxations with a learned potential, and not DFT (99 atoms): 23 s on one shared H100.", "rev-vdW-DF2 relaxation of a slab, 6 runs (87 to 99 atoms): 36 to 336 s each on 16 vCPUs (AMD EPYC).", "rev-vdW-DF2 single point on a slab, with a search for lower electronic states, 3 runs (87 to 99 atoms): 24 to 328 s each on 16 vCPUs (AMD EPYC).", "r²SCAN+rVV10 single point on a slab, with a search for lower electronic states, 2 runs (87 to 99 atoms): 135 to 215 s each on 16 vCPUs (AMD EPYC).", "optB88-vdW single point on a slab, with a search for lower electronic states, 2 runs (87 to 99 atoms): 43 to 186 s each on 16 vCPUs (AMD EPYC, Intel Xeon).", "RPBE single point on a slab, with a search for lower electronic states, 2 runs (87 to 99 atoms): 48 to 126 s each on 16 vCPUs (AMD EPYC, Intel Xeon).", "rev-vdW-DF2 force constants of an adsorbate by finite differences in the DFT code, 2 runs (99 atoms): 667 to 3,028 s each on 16 vCPUs (AMD EPYC, Intel Xeon)."]}